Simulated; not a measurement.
{"formula": "SrIn3Bi2", "space_group": "C2/m", "property": "relaxed structure and formation energy", "method": {"name": "r²SCAN+rVV10", "program": "dft"}, "notes": ["The hull is built from a list of measured and predicted phases of these elements, in the same method. Most of those were relaxed by a learned potential and then loosely by DFT, which in a few left the potential's cell as it was.", "Without spin–orbit coupling, which lowers free atoms of Tl, Pb, Bi and Po, the cohesive energy is too high.", "The states at the Fermi level are averaged over about 0.1 eV.", "A label such as In1 counts that element's sites, in the structure's order.", "The formation energy is relative to fcc Sr (ferromagnetic in r²SCAN+rVV10, unlike the real metal; the moments lower that metal by about 8 meV per Sr atom), fcc In and rhombohedral Bi.", "Our list of phases has no other structure of this formula, so none was compared."], "values": {"formation_energy_eV_per_atom": -0.332, "energy_above_hull_meV_per_atom": 63, "cohesive_energy_eV_per_atom": 2.83, "band_gap_eV": 0.0, "states_at_fermi_level_per_eV_per_atom": 0.29, "unenhanced_sommerfeld_coefficient_mJ_per_K2_per_mol_of_atoms": 0.68, "density_g_per_cm3": 7.45, "volume_Å3_per_atom": 31.59, "magnetic_order": "none", "formation_energy_with_spin_orbit_eV_per_atom": -0.327, "band_gap_with_spin_orbit_eV": 0.0, "states_at_fermi_level_with_spin_orbit_per_eV_per_atom": 0.31, "dimensions_of_bonding": 3, "is_polar": false, "nearest_neighbours_Å": {"In–Bi": 2.99, "In–In": 3.15, "Sr–Bi": 3.44}, "neighbours": {"Sr": "5 Bi (4 at 3.44 and 1 at 3.48 Å) and 7 In at 3.64 to 3.94 Å", "In1": "3 Bi (1 at 3.07 and 2 at 3.15 Å), 3 In (2 at 3.17 and 1 at 3.40 Å) and 1 Sr at 3.64 Å", "In2": "4 In (2 at 3.15 and 2 at 3.17 Å), 1 Bi at 3.30 Å and 3 Sr (2 at 3.77 and 1 at 3.89 Å) [1 more In at 3.78 Å]", "In3": "4 Bi (1 at 2.99, 2 at 3.03 and 1 at 3.05 Å), 1 In at 3.33 Å and 3 Sr (2 at 3.78 and 1 at 3.94 Å)", "Bi1": "4 In (2 at 3.03, 1 at 3.07 and 1 at 3.30 Å) and 3 Sr (2 at 3.44 and 1 at 3.48 Å)", "Bi2": "4 In (1 at 2.99, 1 at 3.05 and 2 at 3.15 Å) and 2 Sr at 3.44 Å"}, "lowest_mixture_of_other_formulas": [{"formula": "SrIn2Bi2", "space_group": "P6_3/mmc", "share_of_atoms": 0.833, "formation_energy_eV_per_atom": -0.474, "structure_is_by_analogy": true}, {"formula": "In", "share_of_atoms": 0.167}], "energy_above_that_mixture_meV_per_atom": 63}, "structure": {"cell": {"a": 16.683, "b": 4.989, "c": 9.235, "beta": 99.53}, "sites": [["Sr", "4i", 0.1644, 0, 0.2927], ["In", "4i", 0.0788, 0, 0.9042], ["In", "4i", 0.3078, 0, 0.0009], ["In", "4i", 0.4001, 0, 0.442], ["Bi", "4i", 0.1921, 0, 0.6745], ["Bi", "4i", 0.4795, 0, 0.7646]], "relaxed_in": "r²SCAN+rVV10", "before_relaxation": {"source": "a calculated one from the Alexandria database", "space_group": "C2/m", "cell": {"a": 16.361, "b": 5.278, "c": 9.227, "beta": 99.66}, "sites": [["Sr", "4i", 0.1634, 0, 0.2917], ["In", "4i", 0.0767, 0, 0.9031], ["In", "4i", 0.3115, 0, 0.0034], ["In", "4i", 0.3975, 0, 0.4424], ["Bi", "4i", 0.1931, 0, 0.6714], ["Bi", "4i", 0.4783, 0, 0.7769]]}}, "notes_on_the_results": {"notes": ["DFT reaches this structure both by itself and after a learned potential has taken the relaxation's first steps. No distortion of lower symmetry was looked for, except any that an order of spins or orbitals brings, so the crystal may be unstable against one.", "The values with spin–orbit coupling rest on a further run, with no atom moved. All the others leave it out. The coupling's change in the states at the Fermi level is only rough, above all near a band's edge, since its tetrahedra aren't corrected for the bands' curvature.", "No moments survive from a start with parallel spins.", "Its electrons could fill whole bands, but these overlap the next by at least 0.82 eV."], "on_the_method": {"known_error": "On compounds with a large volume per atom in our tests, it missed measured formation enthalpies by 0.06 eV per atom and volumes by 1.7% on average. Its competing phases and elements may have used any of our builds. Put on one zero, their energies agreed within 0.13 meV per atom in nine of ten, but about one magnetic run in fifty ended in another state."}}, "run_times": {"relaxation_and_ground_state": ["The learned potential PET-MAD, first guess at the structure, which DFT may not use (12 atoms): 11 s on 4 vCPUs (Intel Xeon).", "r²SCAN+rVV10 single point, 2 runs (12 atoms, 24 k-points, spin-polarised): 23 to 24 s each on 4 vCPUs (AMD EPYC).", "r²SCAN+rVV10 single point, 3 runs (12 atoms): from 10 s (96 k-points, light settings) to 14 s (270 k-points) on 16 vCPUs (AMD EPYC), summing to 35 s.", "r²SCAN+rVV10 relaxation, 3 runs (12 atoms): from 12 s (45 k-points, 7 steps) to 24 s (108 k-points, 7 steps) on 16 vCPUs (AMD EPYC), summing to 54 s.", "r²SCAN+rVV10 single point with band energies (12 atoms, 128 k-points, bands at 182 k-points): 28 s on 16 vCPUs (AMD EPYC).", "r²SCAN+rVV10 single point with density of states (12 atoms, 64 k-points, 512-point k-mesh for the density of states): 12 s on 16 vCPUs (AMD EPYC).", "r²SCAN+rVV10+SOC single point with density of states (12 atoms, 64 k-points, 512-point k-mesh for the density of states): 56 s on 16 vCPUs (AMD EPYC).", "Together these used 53 vCPU-minutes."]}}